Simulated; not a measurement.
{"material": "amorphous SiO₂/largely crystalline HfO₂ with an oxide layer of 50% Ca and 50% Pb", "family": "dipole layers between amorphous silica and largely crystalline hafnia", "design": {"dopant": "Ca", "codopant": "Pb", "share": 50}, "added_cations_1e14_per_cm2": {"Ca": 3.63, "Pb": 3.63}, "method": "Learned potentials made this structure. NEP89 quenched the two films, and PET-MAD relaxed them, and then, with every mass set to 25 u, melted the middle of the stack at 5000 K, held it at 3200 K for 4.5 ps, cooled it to 1400 K in 9 ps and then to 100 K, and relaxed it. r²SCAN at 500 eV (PAW, Γ point, dipole correction) then relaxed it for up to 12 steps, towards 0.12 eV/Å. Atoms tagged 0 stayed where the potentials put them, and those tagged 2 moved as one body. The undoped stacks' and crystalline oxides' values were calculated beforehand in the DFT code, with the same PAW files. A threshold shift is the vacuum step of a blank, which is the same stack with a layer of HfO₂, less this stack's.", "check_against_measurements": "This method missed its check: for six elements, differences between mean shifts were 0.32 V off, where 0.25 was allowed and predicting no change gives 0.44. That supports a large change's direction, and not its size. The other quantities are unchecked. No measured shift was compared for Ca. No measured shift was compared for Pb.", "limits": "There is no silicon channel, gate metal or fixed charge, and the layer was put at the interface by hand. The potentials have no explicit long-range electrostatics. PET-MAD's energies favour large dipoles more than r²SCAN's do, so it probably exaggerates differences between layers. The slab's free faces can set its gap. The melt's height is fixed by an assumed volume for each oxide, which the added thickness mostly repeats.", "note": "This is one small glass. Its step scatters from glass to glass by 0.6 to 1.2 V, depending on the layer, so only the mean of many is a prediction. A state's shares are as the DFT code divides it among the atoms, and another division would give other shares.", "zero_of_the_shifts": "The blank only adds HfO₂ to HfO₂, which should shift nothing, yet its vacuum step lies 0.26 ± 0.05 V from that of the stack with no layer, for an unknown cause. So the zero of these shifts is unsure by about that much, and those from the blank were mostly more negative than the measured ones.", "threshold_shift_of_all_cells_V": {"mean": -0.841, "standard_error": 0.073, "cells": 128, "mean_from_the_stack_with_no_layer": -0.576}, "r2SCAN": {"vacuum_step_hafnia_less_silica_eV": -0.192, "slab_gap_eV": 3.531, "highest_filled_state_shares": {"O": 0.69, "Si": 0.01, "Hf": 0.03, "Pb": 0.27, "Ca": 0.01}, "lowest_empty_state_shares": {"O": 0.41, "Si": 0.02, "Hf": 0.0, "Pb": 0.52, "Ca": 0.05}, "threshold_shift_V": -1.084, "largest_force_left_eV_per_angstrom": 0.084, "dopants": {"Ca": {"effective_coordination_number": 4.53, "oxygen_bond_angstrom": 2.336, "share_of_its_oxygens_on_Si": 0.19, "share_of_its_oxygens_on_Hf": 0.75}, "Pb": {"effective_coordination_number": 2.67, "oxygen_bond_angstrom": 2.257, "share_of_its_oxygens_on_Si": 0.33, "share_of_its_oxygens_on_Hf": 0.56}}, "Si_O_Si_bridges": 46, "oxygens_on_one_Si": 4, "O_O_bonds": 0}, "structure_from_the_learned_potentials": {"cell_angstrom": [10.5, 10.5, 29.0], "elements": "O O O O O O Si O Si Si Si O O O O O Si Si Si O O O O O O Si Si Si O O O Si O O O O Si O O O O Si O O O O Si Si O O Si Si O O Si O O O O O Si Si Si Si O O O Si O O O Si O O Hf O O Hf Hf Hf O O O Hf O O O O Hf O O O Hf O O Hf O O O O Hf O Hf O O Hf O O O O O O Hf Hf Hf O Hf Hf O O O Hf Hf O Hf O O O Hf O Hf O O O O O O O O Hf Hf O O Hf Pb Ca Pb Ca O O Pb Ca O O O O Pb Ca O O", "tags": "0100011001001011101011011001110111101000011011110111000011000001101010102222111211211221221221212221112212222111221111111222111212112121212222111111111111111111", "positions_angstrom": [[2.609, 7.785, 8.142], [7.589, 2.339, 10.7], [5.663, 5.964, 8.359], [4.306, 8.141, 6.194], [8.296, 1.01, 6.031], [7.098, 4.892, 11.311], [8.046, 0.793, 11.02], [8.242, 5.737, 7.354], [5.286, 4.387, 8.293], [0.09, 5.898, 10.884], [10.488, 8.053, 6.308], [6.395, 3.799, 7.284], [4.362, 2.744, 14.613], [2.153, 3.563, 5.574], [5.432, 3.669, 9.736], [1.166, 9.761, 9.44], [2.523, 4.885, 11.527], [8.825, 5.439, 5.868], [1.244, 8.17, 8.986], [3.838, 4.085, 7.631], [4.657, 0.544, 10.286], [3.331, 6.298, 11.734], [0.274, 1.742, 5.864], [8.071, 0.444, 12.58], [6.933, 7.471, 11.994], [6.728, 1.001, 6.361], [0.624, 3.317, 6.108], [4.276, 10.362, 11.72], [7.757, 6.894, 9.622], [9.616, 0.507, 10.604], [6.477, 1.127, 7.989], [5.799, 0.183, 9.153], [1.025, 5.27, 12.056], [7.113, 10.325, 10.062], [3.713, 1.098, 12.624], [6.797, 8.0, 7.378], [0.939, 3.653, 9.257], [1.538, 8.068, 5.79], [9.853, 0.628, 8.058], [2.889, 5.972, 6.119], [6.051, 10.086, 5.937], [3.284, 7.653, 12.701], [0.958, 2.051, 9.623], [4.785, 4.361, 5.214], [5.595, 2.939, 12.266], [2.288, 4.319, 9.988], [4.186, 2.639, 13.031], [0.204, 0.605, 9.418], [9.567, 6.902, 5.57], [10.277, 4.654, 9.87], [6.152, 8.38, 13.073], [7.706, 6.368, 11.138], [9.976, 4.324, 5.538], [4.895, 9.647, 8.259], [7.15, 6.618, 8.171], [6.222, 2.207, 5.377], [4.759, 7.596, 13.485], [0.907, 7.174, 10.244], [7.487, 4.775, 5.105], [0.604, 3.731, 7.663], [3.409, 4.463, 6.097], [5.507, 8.925, 6.94], [6.265, 3.812, 5.663], [6.44, 3.445, 10.997], [2.192, 7.708, 13.875], [0.049, 7.833, 7.96], [7.181, 6.399, 16.389], [2.859, 7.511, 6.559], [9.249, 6.377, 11.633], [9.984, 9.557, 5.959], [7.01, 8.582, 14.393], [9.77, 0.587, 6.452], [8.914, 3.602, 21.881], [1.921, 8.854, 21.888], [7.164, 10.267, 22.366], [3.664, 1.208, 23.895], [0.535, 1.053, 16.633], [3.744, 0.462, 18.284], [1.81, 3.541, 19.753], [5.416, 2.354, 23.469], [2.003, 7.291, 18.21], [7.152, 4.737, 20.172], [3.669, 8.899, 23.846], [7.192, 6.036, 18.308], [5.413, 4.64, 18.164], [1.917, 6.132, 22.078], [7.167, 6.458, 23.89], [0.166, 7.487, 19.923], [7.166, 5.017, 22.365], [1.916, 3.604, 21.884], [0.146, 4.789, 20.208], [5.419, 3.6, 21.882], [3.665, 10.266, 22.37], [8.881, 1.98, 18.182], [8.916, 8.851, 21.884], [8.89, 8.607, 19.79], [0.167, 6.458, 23.893], [5.414, 0.88, 22.081], [7.166, 1.209, 23.891], [2.76, 2.202, 18.607], [0.14, 6.164, 18.326], [3.672, 4.571, 20.153], [8.915, 2.355, 23.466], [3.667, 3.649, 23.84], [5.28, 7.208, 18.149], [1.918, 7.603, 23.47], [1.916, 0.881, 22.08], [0.165, 1.209, 23.893], [3.668, 6.456, 23.891], [7.206, 2.237, 19.981], [9.888, 9.779, 14.937], [3.662, 7.45, 20.082], [0.166, 10.268, 22.369], [3.666, 5.017, 22.364], [0.041, 0.731, 18.516], [8.882, 7.304, 18.201], [5.581, 3.442, 19.758], [3.602, 6.064, 18.499], [0.148, 9.99, 20.259], [0.183, 6.774, 16.342], [8.934, 9.928, 18.233], [5.417, 7.604, 23.466], [1.916, 2.354, 23.468], [0.165, 8.9, 23.844], [5.43, 8.542, 19.775], [5.54, 9.862, 18.25], [7.135, 7.447, 19.914], [8.916, 0.878, 22.078], [1.904, 8.607, 19.786], [5.414, 8.852, 21.882], [7.158, 0.762, 18.496], [7.198, 9.996, 20.23], [5.417, 6.129, 22.076], [1.81, 4.748, 18.153], [7.164, 8.9, 23.841], [1.834, 9.979, 18.268], [7.166, 3.651, 23.842], [3.681, 10.035, 20.177], [0.163, 3.651, 23.84], [0.166, 5.019, 22.366], [8.917, 7.604, 23.469], [8.917, 6.13, 22.078], [0.231, 2.264, 19.84], [8.943, 3.412, 19.688], [9.199, 1.482, 15.448], [8.702, 8.079, 16.105], [9.437, 9.218, 12.929], [1.56, 9.671, 15.912], [3.109, 3.715, 12.454], [3.606, 5.777, 16.395], [5.54, 0.506, 15.058], [3.965, 3.44, 16.714], [5.633, 9.758, 12.383], [7.236, 0.759, 16.442], [8.946, 4.781, 18.218], [5.3, 1.928, 18.337], [1.66, 5.742, 15.115], [5.283, 7.196, 15.844], [3.281, 9.043, 11.774], [3.666, 0.114, 16.317]]}, "structure_after_r2SCAN": {"cell_angstrom": [10.5, 10.5, 29.0], "elements": "O O O O O O Si O Si Si Si O O O O O Si Si Si O O O O O O Si Si Si O O O Si O O O O Si O O O O Si O O O O Si Si O O Si Si O O Si O O O O O Si Si Si Si O O O Si O O O Si O O Hf O O Hf Hf Hf O O O Hf O O O O Hf O O O Hf O O Hf O O O O Hf O Hf O O Hf O O O O O O Hf Hf Hf O Hf Hf O O O Hf Hf O Hf O O O Hf O Hf O O O O O O O O Hf Hf O O Hf Pb Ca Pb Ca O O Pb Ca O O O O Pb Ca O O", "tags": "0100011001001011101011011001110111101000011011110111000011000001101010102222111211211221221221212221112212222111221111111222111212112121212222111111111111111111", "positions_angstrom": [[2.609, 7.785, 8.142], [7.594, 2.312, 10.642], [5.663, 5.964, 8.359], [4.306, 8.141, 6.194], [8.296, 1.01, 6.031], [7.138, 4.86, 11.279], [8.054, 0.775, 11.002], [8.242, 5.737, 7.354], [5.286, 4.387, 8.293], [0.108, 5.894, 10.888], [10.488, 8.053, 6.308], [6.395, 3.799, 7.284], [4.39, 2.738, 14.572], [2.153, 3.563, 5.574], [5.436, 3.66, 9.724], [1.176, 9.766, 9.416], [2.557, 4.892, 11.494], [8.825, 5.439, 5.868], [1.244, 8.172, 8.99], [3.838, 4.085, 7.631], [4.677, 0.565, 10.269], [3.358, 6.309, 11.668], [0.274, 1.742, 5.864], [8.071, 0.437, 12.558], [6.894, 7.429, 11.942], [6.728, 1.001, 6.361], [0.624, 3.317, 6.108], [4.286, 10.362, 11.696], [7.784, 6.878, 9.608], [9.626, 0.504, 10.592], [6.477, 1.127, 7.989], [5.811, 0.176, 9.153], [1.06, 5.259, 12.037], [7.134, 10.295, 10.03], [3.719, 1.099, 12.586], [6.797, 8.0, 7.378], [0.945, 3.653, 9.258], [1.538, 8.068, 5.79], [9.853, 0.628, 8.058], [2.889, 5.972, 6.119], [6.051, 10.086, 5.937], [3.285, 7.657, 12.65], [0.968, 2.049, 9.611], [4.785, 4.361, 5.214], [5.631, 2.908, 12.241], [2.299, 4.325, 9.953], [4.214, 2.632, 12.997], [0.211, 0.606, 9.415], [9.567, 6.902, 5.57], [10.286, 4.653, 9.869], [6.154, 8.367, 13.023], [7.721, 6.344, 11.124], [9.976, 4.324, 5.538], [4.895, 9.647, 8.259], [7.15, 6.618, 8.171], [6.222, 2.207, 5.377], [4.75, 7.612, 13.443], [0.913, 7.175, 10.24], [7.487, 4.775, 5.105], [0.604, 3.731, 7.663], [3.409, 4.463, 6.097], [5.507, 8.925, 6.94], [6.265, 3.812, 5.663], [6.462, 3.422, 10.971], [2.172, 7.691, 13.793], [0.049, 7.833, 7.96], [7.252, 6.39, 16.337], [2.859, 7.511, 6.559], [9.26, 6.362, 11.63], [9.984, 9.557, 5.959], [7.04, 8.546, 14.326], [9.77, 0.587, 6.452], [8.976, 3.613, 21.813], [1.983, 8.864, 21.82], [7.226, 10.277, 22.298], [3.726, 1.218, 23.827], [0.57, 1.074, 16.559], [3.8, 0.488, 18.228], [1.872, 3.562, 19.69], [5.478, 2.365, 23.401], [2.058, 7.316, 18.148], [7.212, 4.757, 20.098], [3.732, 8.909, 23.778], [7.261, 6.055, 18.264], [5.477, 4.665, 18.098], [1.979, 6.142, 22.01], [7.229, 6.468, 23.822], [0.229, 7.507, 19.87], [7.228, 5.027, 22.296], [1.979, 3.614, 21.815], [0.211, 4.814, 20.132], [5.481, 3.611, 21.814], [3.728, 10.277, 22.301], [8.94, 2.007, 18.112], [8.978, 8.862, 21.816], [8.95, 8.636, 19.724], [0.23, 6.468, 23.824], [5.477, 0.89, 22.012], [7.228, 1.219, 23.822], [2.811, 2.224, 18.546], [0.203, 6.177, 18.295], [3.736, 4.598, 20.08], [8.977, 2.365, 23.398], [3.73, 3.66, 23.772], [5.343, 7.236, 18.075], [1.98, 7.613, 23.402], [1.979, 0.892, 22.012], [0.228, 1.22, 23.825], [3.73, 6.466, 23.823], [7.266, 2.26, 19.912], [9.93, 9.774, 14.881], [3.729, 7.47, 20.013], [0.228, 10.278, 22.3], [3.729, 5.027, 22.296], [0.096, 0.754, 18.451], [8.952, 7.327, 18.144], [5.644, 3.473, 19.698], [3.666, 6.094, 18.442], [0.208, 10.011, 20.181], [0.24, 6.754, 16.287], [8.991, 9.956, 18.157], [5.479, 7.614, 23.398], [1.978, 2.364, 23.4], [0.228, 8.91, 23.776], [5.493, 8.572, 19.704], [5.598, 9.892, 18.174], [7.193, 7.468, 19.851], [8.978, 0.889, 22.01], [1.964, 8.63, 19.722], [5.477, 8.862, 21.813], [7.214, 0.795, 18.435], [7.257, 10.017, 20.154], [5.479, 6.139, 22.008], [1.874, 4.766, 18.083], [7.226, 8.91, 23.772], [1.891, 10.004, 18.195], [7.228, 3.661, 23.774], [3.739, 10.054, 20.104], [0.225, 3.661, 23.771], [0.228, 5.029, 22.297], [8.979, 7.614, 23.401], [8.979, 6.141, 22.01], [0.294, 2.292, 19.766], [9.005, 3.428, 19.625], [9.241, 1.5, 15.385], [8.788, 8.04, 16.037], [9.464, 9.218, 12.897], [1.618, 9.7, 15.862], [3.157, 3.716, 12.396], [3.669, 5.792, 16.325], [5.582, 0.504, 15.024], [4.022, 3.457, 16.674], [5.651, 9.744, 12.319], [7.272, 0.817, 16.373], [9.008, 4.804, 18.165], [5.344, 1.955, 18.287], [1.714, 5.722, 15.092], [5.361, 7.179, 15.787], [3.288, 9.049, 11.722], [3.708, 0.158, 16.256]]}, "run_times": ["melt and quench of 2 cells with the learned potential PET-MAD, 64 runs (160 atoms): 2,418 to 5,605 s each on 4 vCPUs (AMD EPYC, Intel Xeon).", "r²SCAN relaxation, 128 runs (160 atoms): 101 to 1,026 s each on 16 vCPUs (AMD EPYC, Intel Xeon).", "HSE06 single point, 4 runs (160 atoms): 413 to 654 s each on 16 vCPUs (AMD EPYC)."]}